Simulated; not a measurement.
{"film": "amorphous In–Ga–Zn oxide (In:Ga:Zn = 2:3:1)", "defect": "one added H", "method": "Plane-wave PAW DFT in VASP 6.6.1, with the potentials In_d, Ga_d_GW, Zn, O and H, at 450 eV, in a periodic amorphous cell of about 72 metal atoms, made self-consistent at the one k-point (¼, ¼, ¼). Each run begins with a rough one in PBEsol, which in a charged cell gives a BRMIX warning, as it starts from neutral atoms. Every run is a single point at a structure that r²SCAN relaxed in our DFT code, in a cell that a learned potential had quenched. A defect's structure is a minimum from a search about one site. It needn't be the lowest there, nor its charge the stable one. The cell has one defect for about 100 O, and a uniform background cancels any charge. Its O are matched to the perfect film's by the least movement, which also names any vacant site, and a distance from the defect is from the nearest of that site and its H. r²SCAN and LAK are meta-GGAs, and HSE06 is a screened hybrid. A hyperfine coupling, as ESR or ENDOR sees it, is between the cell's one unpaired electron and a nucleus, with the atoms at rest, scalar relativity and no spin–orbit coupling. It has an isotropic (Fermi contact) part and a dipolar one, and its principal values include both. The core's polarisation is included for O, and left out for the metals. The nuclear g-factors are 5.586 for ¹H, −0.758 for ¹⁷O, 1.231 for ¹¹⁵In, 1.344 for ⁶⁹Ga and 0.350 for ⁶⁷Zn, from PySCF's table. An atom's spin is that within its own sphere, so the atoms' spins add up to less than one, and H's small sphere holds only about 37% of a neutral H atom's. The spread is the share of the atoms over which the spin lies, by the participation ratio of their spins' sizes. The pattern's standard deviation is that in field of all the ESR lines together, resolved splittings included, from the couplings of all the cell's In, Ga and H, taken as those isotopes, over all directions, at a g of 2 and in a much greater field. It isn't one line's width, and where one nucleus gives most of it, ESR may see separate lines. In, Ga and Zn count as bonded to O within 2.65, 2.35 and 2.5 Å, and to H within 2.45, 2.2 and 2.25, and H to O within 1.3.", "film's_making": "The film is modelled by 8 cubic, periodic and stoichiometric cells of 174 atoms, with no surface and no hydrogen of their own. A learned potential cooled each from a melt, at 10 K/ps from 1,900 to 700 K, at no pressure. r²SCAN relaxed the cells to zero pressure, though a cube keeps a shear stress of about 1 GPa, and aged them: it put a vacancy (neutral, and +2) or a proton at each O, or a hydride beside each metal atom, relaxed, undid that and relaxed again, and kept any form that was over 0.04 eV lower with no O–O or metal–metal bond. A wider search can still find lower ones. A sputtered or ALD film isn't made so, and its structure may differ.", "known_errors": "Such a form is almost never the stable one, and many sites have none. Of about 2,100, 99% lay over the mean of the two neighbouring charges in HSE06, and a neutral H atom by 1.7 to 3.2 eV. In eight small radicals in r²SCAN, each element's largest principal values were on average within 3% of those of PySCF with all electrons. In another, whose spin lies in a p orbital of O, r²SCAN's isotropic part there was 50% too large, and HSE06's 4%. At a Zn with spin in its d shell, the core's term that is left out can exceed the isotropic coupling. In six defects' cells in r²SCAN, four k-points moved the largest isotropic coupling by at most 3%, though in three the gap closed, so a larger cell, which wasn't tried, might not hold the electron so. LAK's and HSE06's values are at r²SCAN's structure, and would differ at their own. No second code has repeated a film.", "lab_check": "Against the largest principal values at ten nuclei, of interstitial Zn in ZnSe, H in CaF₂, muonium in MgO and the radicals ZnH, GaO and InO, HSE06's median miss was 5%, with eight within 30%, which passes our bars of 15% and three quarters. r²SCAN's was 5%, and LAK's 6%. But the only Ga and In among them, in GaO and InO, were 46 and 68% too small in HSE06, 30 and 44% in r²SCAN, and 10 and 12% in LAK. We found no measured coupling of a vacancy, or in a film.", "series": "Hyperfine couplings: added H atoms in amorphous In–Ga–Zn oxide (In:Ga:Zn = 2:3:1)", "cell": {"name": "cell 5, site 98", "atoms_with_no_defect": "In24 Ga36 Zn12 O102", "side_Å": 12.95, "film's_density_g/cm³": 5.81}, "charge": "0", "hydrogen_is": "H on metal", "electrons": "one fewer than O²⁻, OH⁻, H⁻ and H₂ need, as with a neutral H atom or a hole on O", "energy_over_the_mean_of_the_two_neighbouring_charges'_forms_(at_−1,_the_one_that_was_searched_as_H⁻_on_metal)_in_HSE06_in_dft,_which_is_positive_if_this_form_is_never_the_stable_one_eV": 2.67, "spin's_spread": {"r²SCAN": 0.055, "LAK": 0.058, "HSE06": 0.041}, "atom_with_the_most_spin_in_its_sphere": {"r²SCAN": "H 174", "LAK": "H 174", "HSE06": "H 174"}, "nuclei,_which_are_any_H_and_the_atoms_with_the_most_spin_or_contact_density": [{"nucleus": "¹H of atom 174", "neighbours_(and_how_many_O_each_metal_has)": "Zn at 1.85 Å (5 O), Zn at 1.86 Å (4 O); nearest O at 2.57 and 2.58 Å", "spin_in_s,_p_and_d": {"r²SCAN": "0.194 0.000 0.000", "LAK": "0.190 0.000 0.000", "HSE06": "0.238 0.000 0.000"}, "isotropic_coupling_MHz": {"r²SCAN": 746, "LAK": 727, "HSE06": 899}, "principal_values_MHz": {"r²SCAN": [744, 745, 749], "LAK": [725, 725, 729], "HSE06": [897, 898, 903]}}, {"nucleus": "¹⁷O of atom 95", "neighbours_(and_how_many_O_each_metal_has)": "Ga at 1.96 Å (4 O), Ga at 2.00 Å (5 O), Zn at 2.01 Å (4 O), In at 2.31 Å (6 O)", "from_the_defect_Å": 2.58, "in_the_perfect_film": "Ga at 1.88 Å (4 O), Ga at 1.93 Å (5 O), Zn at 2.17 Å (5 O), In at 2.29 Å (6 O)", "moved_from_there_Å": 0.36, "spin_in_s,_p_and_d": {"r²SCAN": "0.004 0.075 0.000", "LAK": "0.004 0.078 0.000", "HSE06": "0.004 0.073 0.000"}, "isotropic_coupling_MHz": {"r²SCAN": -28.4, "HSE06": -26.7}, "principal_values_MHz": {"r²SCAN": [-13.9, -14.2, -57.2], "LAK": [-18.0, -18.5, -60.0], "HSE06": [-12.4, -12.8, -54.8]}}, {"nucleus": "¹⁷O of atom 112", "neighbours_(and_how_many_O_each_metal_has)": "Ga at 1.84 Å (4 O), Zn at 1.99 Å (5 O), In at 2.11 Å (5 O)", "from_the_defect_Å": 2.63, "in_the_perfect_film": "Ga at 1.82 Å (4 O), Zn at 1.92 Å (5 O), In at 2.10 Å (5 O)", "moved_from_there_Å": 0.08, "spin_in_s,_p_and_d": {"r²SCAN": "0.002 0.063 0.000", "LAK": "0.002 0.064 0.000", "HSE06": "0.002 0.064 0.000"}, "isotropic_coupling_MHz": {"r²SCAN": -10.6, "HSE06": -8.5}, "principal_values_MHz": {"r²SCAN": [1.3, 1.7, -34.8], "LAK": [-1.4, -1.8, -36.3], "HSE06": [3.8, 4.1, -33.4]}}, {"nucleus": "⁶⁷Zn of atom 64", "neighbours": "O at 1.99, 2.04, 2.08, 2.10 and 2.11 Å; H at 1.85 Å; nearest metal Ga at 2.98 Å", "from_the_defect_Å": 1.85, "in_the_perfect_film": "O at 1.92, 2.00, 2.01, 2.10 and 2.17 Å; nearest metal Ga at 2.81 Å", "moved_from_there_Å": 0.19, "spin_in_s,_p_and_d": {"r²SCAN": "-0.009 -0.003 0.077", "LAK": "-0.010 -0.005 0.083", "HSE06": "-0.010 -0.001 0.064"}, "isotropic_coupling_MHz": {"r²SCAN": -42.1, "LAK": -42.1, "HSE06": -44.8}, "principal_values_MHz": {"r²SCAN": [-23.7, -50.4, -52.1], "LAK": [-22.7, -50.9, -52.7], "HSE06": [-27.7, -52.9, -53.8]}}, {"nucleus": "⁶⁷Zn of atom 70", "neighbours": "O at 1.99, 2.01, 2.03 and 2.10 Å; H at 1.86 Å; nearest metal Ga at 2.81 Å", "from_the_defect_Å": 1.86, "in_the_perfect_film": "O at 2.02, 2.07, 2.09, 2.09 and 2.17 Å; nearest metal Ga at 2.89 Å", "moved_from_there_Å": 0.26, "spin_in_s,_p_and_d": {"r²SCAN": "-0.006 0.009 0.057", "LAK": "-0.006 0.008 0.059", "HSE06": "-0.006 0.012 0.047"}, "isotropic_coupling_MHz": {"r²SCAN": -27.1, "LAK": -27.3, "HSE06": -28.8}, "principal_values_MHz": {"r²SCAN": [-15.2, -24.5, -41.4], "LAK": [-15.4, -24.4, -42.2], "HSE06": [-16.0, -28.8, -41.6]}}, {"nucleus": "¹¹⁵In of atom 16", "neighbours": "O at 2.11, 2.12, 2.14, 2.21, 2.31 and 2.40 Å; nearest metal Ga at 2.94 Å", "from_the_defect_Å": 2.97, "in_the_perfect_film": "O at 2.14, 2.16, 2.19, 2.24, 2.29 and 2.56 Å; nearest metal Ga at 2.91 Å", "moved_from_there_Å": 0.34, "spin_in_s,_p_and_d": {"r²SCAN": "-0.001 -0.002 0.000", "LAK": "-0.001 -0.002 0.000", "HSE06": "-0.001 -0.002 0.000"}, "isotropic_coupling_MHz": {"r²SCAN": -33.7, "LAK": -37.1, "HSE06": -31.2}, "principal_values_MHz": {"r²SCAN": [-32.9, -34.0, -34.3], "LAK": [-36.0, -37.5, -37.9], "HSE06": [-30.2, -31.3, -32.1]}}, {"nucleus": "¹¹⁵In of atom 0", "neighbours": "O at 2.10, 2.11, 2.16, 2.18 and 2.22 Å; nearest metal Ga at 3.14 Å", "from_the_defect_Å": 2.83, "in_the_perfect_film": "O at 2.13, 2.18, 2.20, 2.21, 2.29 and 2.42 Å; nearest metal Zn at 3.18 Å", "moved_from_there_Å": 0.34, "spin_in_s,_p_and_d": {"r²SCAN": "-0.001 -0.001 0.001", "LAK": "-0.001 -0.001 0.001", "HSE06": "-0.001 -0.001 0.001"}, "isotropic_coupling_MHz": {"r²SCAN": -28.2, "LAK": -30.0, "HSE06": -35.6}, "principal_values_MHz": {"r²SCAN": [-27.2, -28.7, -28.8], "LAK": [-28.9, -30.5, -30.6], "HSE06": [-34.6, -36.1, -36.3]}}], "ESR_pattern's_standard_deviation_mT": {"whole": {"r²SCAN": 14.8, "LAK": 14.8, "HSE06": 17.4}, "without_the_nucleus_that_adds_most": {"r²SCAN": 6.5, "LAK": 7.0, "HSE06": 6.7}}, "run_times": ["r²SCAN single point with spin, and hyperfine couplings, in VASP (175 atoms): 1,770 s on 16 vCPUs (Intel Xeon).", "LAK single point with spin, and hyperfine couplings, in VASP (175 atoms): 1,813 s on 16 vCPUs (Intel Xeon).", "HSE06 single point with spin, and hyperfine couplings, in VASP (175 atoms): 4,339 s on 32 vCPUs (Intel Xeon)."]}